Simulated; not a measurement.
{"formula": "K2ThGe2O6", "space_group": "C2/m", "property": "spin–orbit splittings at the band edges", "method": {"name": "r²SCAN with spin–orbit coupling", "program": "dft", "known_error": "In our tests on 11 semiconductors with no atom heavier than tellurium, r²SCAN's split-off energies were typically 5% under the measured ones (in Carrier and Wei, arXiv:cond-mat/0403409), while its gaps are usually too narrow, and its spin splittings have had only one test against measurement (Sakano et al., arXiv:1205.3005)."}, "notes": ["The bands, and so the gap, were made self-consistent with spin–orbit coupling, with no atom moved.", "The crystal has an inversion, which with time reversal keeps every level twofold, so no band's spins are split.", "Coordinates of k are in the reciprocal axes of the conventional cell.", "The remaining notes are on the crystal's structure and ground state.", "The gap in r²SCAN is typically 20 to 30% too narrow, by our tests."], "values": {"r²SCAN_gap_without_the_coupling_eV": 4.49, "r²SCAN_gap_with_the_coupling_eV": 4.46, "valence_top_at": "zone-boundary point k = (0.5, 0.5, 0)", "conduction_bottom_at": "near k = (0.03, 0.01, 0.27)", "valence_spin_splitting_meV": 0, "valence_spin_splitting_coefficient_α_eV_Å": 0, "conduction_spin_splitting_meV": 0, "conduction_spin_splitting_coefficient_α_eV_Å": 0}, "structure": {"cell": {"a": 10.286, "b": 6.067, "c": 7.142, "beta": 122.63}, "sites": [["K", "4i", 0.2074, 0, 0.6838], ["Th", "2a", 0, 0, 0], ["Ge", "4i", 0.4609, 0, 0.3077], ["O", "4i", 0.2585, 0, 0.1291], ["O", "8j", 0.0388, 0.2628, 0.2597]], "relaxed_in": "r²SCAN", "starting_structure": "a calculated one from the Alexandria database"}, "ground_state": {"method": "r²SCAN", "program": "dft", "energy_above_hull_meV_per_atom": 32, "magnetic_order": "none"}, "notes_on_the_results": {"notes": ["Without the coupling, neither edge is a threefold level that lies clear of the other bands, so no split-off energy is given."]}, "run_times": {"this_property": ["r²SCAN+SOC single point with band energies (11 atoms, 60 k-points, with a search for the band edges over many further k-points): 20 s on 16 vCPUs (Intel Xeon)."]}}